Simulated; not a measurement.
{"formula": "Mg2NiRh5B2", "space_group": "P4/mbm", "property": "dilute substitutional solute", "of": {"solute": "Ga"}, "method": {"name": "r²SCAN supercell, relaxed in a fixed cell and corrected for its strain", "program": "dft", "known_error": "In pure non-magnetic metals, plain r²SCAN missed 22 measured heats of solution by 0.13 eV on average and up to 0.5, 32 changes of volume by 0.6 Å³ and up to 3.8, with transition metals' the worst, and 18 bindings with a vacancy by 0.07 eV and up to 0.2, and all three heats at saturation were 0.3 to 0.7 eV too high; no compound was checked; no magnet was checked in this functional."}, "notes": ["An element's sites are numbered in the order in which the structure lists them.", "The remaining notes are on the crystal's structure and ground state.", "r²SCAN can give a metal moments that are too large, or that the real one lacks, and can choose the wrong order."], "structure": {"cell": {"a": 9.284, "c": 2.889}, "sites": [["Mg", "4g", 0.1763, 0.6763, 0], ["Ni", "2a", 0, 0, 0], ["Rh", "2c", 0, 0.5, 0.5], ["Rh", "8j", 0.0708, 0.2142, 0.5], ["B", "4g", 0.3728, 0.8728, 0]], "relaxed_in": "r²SCAN", "starting_structure": "a calculated one from the Materials Cloud three-dimensional crystals database, as copied in the data set Massive Atomic Diversity"}, "values": {"replaces": "Ni", "heat_of_solution_from_its_element_eV": -2.63, "chemical_potential_of_the_replaced_atom_for_that_heat_from_its_element_eV": -0.33, "heat_of_solution_at_saturation_eV": -0.16, "change_of_volume_Å3_per_solute_atom": 2.8}, "ground_state": {"method": "r²SCAN", "program": "dft", "energy_above_hull_meV_per_atom": 0, "magnetic_order": "ferromagnetic"}, "notes_on_the_results": {"notes": ["One atom of Ga took the place of one of Ni or Mg or B or Rh in a ferromagnetic supercell of 80 atoms that repeats every 10.9 Å, and the atoms were relaxed in the fixed cell. Each of five unlike sites was calculated.", "Its heat of solution on Ni is −2.63 eV, counted from α-Ga (space group Cmce), so dissolving it gives off heat. That is for the growth of the host that favours the solute most, with a chemical potential, counted from the element at 0 K, of −0.33 eV for Ni, in equilibrium with elemental Rh, solid Mg₂Rh₅B₃ (structure by analogy) and solid Mg₃Rh₅B₂ from the Materials Project. The heat would be −1.10 eV on Mg, 0.06 eV on B, 0.15 eV on Rh2 and 1.13 eV on Rh1, in the growth that favours each. So those differences needn't be site preferences. The Ga prefers the site of Ni to that of Mg by 1.69 eV where the host is grown poorest in Ni or B or Rh, and the site of Ni to that of Mg by 1.20 eV where it is poorest in Mg. At saturation the heat on Ni is −0.16 eV, with chemical potentials, counted from the elements at 0 K, of −2.47 eV for Ga and −0.33 eV for Ni, in equilibrium with solid Mg₂Rh₅GaB₂ from Alexandria. That heat depends on how stable solid Mg₂Rh₅GaB₂ really is, for which only a predicted structure was used. With little or no cost even then, it may dissolve far beyond the dilute limit, or form a compound that isn't listed.", "With the Ga on Ni, relaxing moves the nearest atoms: 8 Rh by 0.01 Å outwards; 2 Ni by 0.05 Å outwards. The Ga stays on the site, and as nearest neighbours has 8 Rh at 2.55 Å and 2 Ni at 2.94 Å. By the cell's stress and the host's bulk modulus, each atom of Ga would swell the crystal by 2.8 Å³, or 22% of a mean atom's volume. The Ga has next to no moment. It changes the crystal's net moment by −2.13 μB.", "On Mg the Ga would change the volume by −1.3 Å³, and has 3 B at 2.60 to 2.94 Å, 10 Rh at 2.70 to 2.88 Å and 2 Mg at 2.88 Å. On B it would change the volume by +12.5 Å³, and has 6 Rh at 2.34 to 2.37 Å and 1 Mg at 2.60 Å. On Rh2 it would change the volume by +2.7 Å³, and has 2 B at 2.38 Å, 2 Ni at 2.41 Å and 4 Rh at 2.71 to 2.85 Å. On Rh1 it would change the volume by +4.3 Å³, and has 4 B at 2.34 Å and 4 Rh at 2.58 Å.", "No site between the atoms was calculated. Each cell was relaxed again after the Ga had been pushed 0.3 Å off its place, so that no symmetry could hold it. That lowered the cell's energy by 0.03 eV for the lone Ga on Ni, 0.02 eV for the lone Ga on Rh2 and 0.05 eV for the lone Ga on Rh1, and the results above are for those forms. A lower form may still have been missed. Zero-point motion and the entropy of vibrations are left out."]}, "run_times": {"this_property": ["Choice of a supercell: 2 s on 16 vCPUs (Intel Xeon).", "r²SCAN single point, 8 runs (spin-polarised): from 32 s (20 atoms, 768 k-points) to 16 min (80 atoms, 192 k-points) on 16 vCPUs (AMD EPYC), summing to 50 min.", "r²SCAN single point, 4 runs (80 atoms, 192 k-points, spin-polarised): 21 to 33 min each on 32 vCPUs (Intel Xeon), summing to 1.8 h.", "r²SCAN relaxation in a fixed cell, 19 runs (80 atoms, 3×3×3 k-mesh, spin-polarised): from 69 s (4 steps) to 18 min (8 steps) on 16 vCPUs (AMD EPYC), summing to 2.3 h.", "Together these used 107 vCPU-hours.", "Its runs, timed or not, include those on the perfect crystal, but not any shared ones behind its elements' energies and its competing phases."]}}